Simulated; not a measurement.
{"formula": "Rb2Y2HfSe6", "space_group": "C2/m", "property": "refractive index and optical absorption", "method": {"name": "r²SCAN+rVV10 by independent particles, moved to HSE06's gap, without excitons, local fields, phonons or spin–orbit coupling", "program": "dft", "known_error": "In our tests on 54 crystals with direct gaps over 1.2 eV, it missed the refractive index measured below the gap by 3% on average, while Abbe numbers were about a quarter too high, and absorption near the edge was often only half the measured."}, "notes": ["The onsets share the error of HSE06's gap. In our tests on 150 semiconductors to which it gave 1 to 4 eV, HSE06 missed the measured gap by 0.3 eV on average, and was up to about 1 eV too narrow in ionic ones.", "Coordinates of k are in the reciprocal axes of the conventional cell.", "The remaining notes are on the crystal's structure and ground state.", "The gap in r²SCAN+rVV10 is typically 20 to 30% too narrow, by our tests.", "With spin–orbit coupling a gap in r²SCAN+rVV10 is usually too narrow, so it needn't be nearer the real one than the gap without."], "caution": "Some of these results are doubtful; see the notes after them.", "values": {"refractive_index_at_long_wavelengths": 2.33, "electronic_permittivity": 5.43, "refractive_index_at_589_nm": 2.52, "refractive_index_at_589_nm_by_polarisation": {"perpendicular to the ab plane": 2.34, "along a": 2.6, "along b": 2.61}, "birefringence_at_long_wavelengths": 0.178, "birefringence_at_589_nm": 0.268, "abbe_number": null, "onset_of_direct_absorption_at_1_per_μm_eV": 3.23, "onset_above_band_gap_eV": 0.83, "onset_of_direct_absorption_at_10_per_μm_eV": 3.33, "direct_absorption_at_589_nm_per_μm": 0, "efficiency_of_an_ideal_solar_cell_0.5_μm_thick_by_direct_absorption_percent": 2.1}, "structure": {"cell": {"a": 7.023, "b": 12.097, "c": 8.408, "beta": 106.8}, "sites": [["Rb", "4g", 0, 0.1716, 0], ["Y", "4h", 0, 0.3331, 0.5], ["Hf", "2c", 0, 0, 0.5], ["Se", "4i", 0.2492, 0, 0.3086], ["Se", "8j", 0.2256, 0.1571, 0.6928]], "relaxed_in": "r²SCAN+rVV10", "starting_structure": "a calculated one from the Alexandria database"}, "ground_state": {"method": "r²SCAN+rVV10", "program": "dft", "energy_above_hull_meV_per_atom": 3, "magnetic_order": "none"}, "notes_on_the_results": {"notes": ["Every transition is moved up by 0.53 eV, which makes the least direct gap 2.93 eV, as in HSE06. The band gap in HSE06 is 2.40 eV, and without phonons nothing is absorbed between the two.", "The transition across r²SCAN+rVV10's least direct gap, at the zone-boundary point k = (0, 1, 0), is forbidden or nearly so: its Kane energy 2|p|²/m is under 0.01 eV. The first transition at that point whose mean Kane energy is 1 eV or more lies 0.40 eV higher.", "Direct absorption that is under 1 per μm, but can still matter in a thick piece, begins at the least direct gap of 2.93 eV.", "The polarisations' onsets lie close together: their spread, from where one reaches 1 per μm to where all do, is 0.04 eV.", "Up to 10 eV, the mean ε₂, smoothed by 0.1 eV, has peaks of 10 at 3.6 eV, 4.4 at 4.8 eV and 8.0 at 6.4 eV.", "The mean index rises by 0.1851 from 656 to 486 nm, for an Abbe number of 8.2, which doesn't count, since with phonons the crystal would absorb some of that light across its indirect gap.", "Sunlight (AM1.5G) offers 7.5 mA/cm² above the band gap of 2.40 eV, of which a film 500 nm thick on a mirror, with no reflection at its front, absorbs 1.1 by direct transitions. With only the radiative loss of a perfect absorber with that gap, a film's efficiency would be 2.1%. With so indirect a gap a real film also absorbs with a phonon's help, as silicon does, and could be far more efficient.", "Spin–orbit coupling, which is left out, narrows the band gap by 0.17 eV, but hardly changes the least direct one."]}, "run_times": {"this_property": ["HSE06 single point with band energies (11 atoms, 30 k-points, bands at 5 k-points): 39 s on 16 vCPUs (Intel Xeon).", "r²SCAN+rVV10 single point with independent-particle optics (11 atoms, 48 k-points, 156 bands, k·p interpolation between the k-points): 2.1 min on 4 vCPUs (Intel Xeon).", "r²SCAN+rVV10 single point with independent-particle optics (11 atoms, 48 k-points, 1 k-point for the optics, 37 empty bands): 47 s on 4 vCPUs (Intel Xeon).", "Together these used 22 vCPU-minutes."]}}